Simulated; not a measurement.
{"formula": "CrMoO4F", "space_group": "P4/nmm", "property": "effective masses", "method": {"name": "r²SCAN+U without spin–orbit coupling or phonons, as the bare bands' conductivity masses, averaged over each edge's carriers at 300 K", "program": "The DFT code and BoltzTraP2 26.3.1"}, "notes": ["A carrier's mass is the harmonic mean over directions.", "The distance to the next band is the least at one k-point, among the states within 0.1 eV of the edge.", "The masses are averaged over magnetic domains.", "The moments are held in their order, which a real crystal may have lost at 300 K. Another order, even of nearly the same energy, can halve or double a heavy mass.", "These masses can depend strongly on the U, and with the same U two codes differed by a quarter in one of our tests. Real carriers in such a crystal may hop as small polarons, which are left out.", "The remaining notes are on the crystal's structure and ground state.", "In our tests on oxides, the gap in r²SCAN with a U missed measured ones by 0.5 eV on average, and was about as often too wide as too narrow.", "r²SCAN+U can choose the wrong magnetic order, or give one to a crystal that really has none."], "caution": "Some of these results are doubtful; see the notes after them.", "structure": {"origin_choice": 2, "cell": {"a": 6.824, "c": 3.941}, "sites": [["Cr", "2c", 0.25, 0.25, 0.252], ["Mo", "2a", 0.75, 0.25, 0], ["O", "8i", 0.25, 0.5352, 0.2492], ["F", "2c", 0.25, 0.25, 0.7513]], "relaxed_in": "r²SCAN+U (U = 1 eV on Cr and 2.7 eV on Mo)", "starting_structure": "a calculated one from the Open Quantum Materials Database"}, "values": {"electron_mass_mₑ": 2.2, "electron_masses_by_direction_mₑ": {"in the ab plane": 3.8, "along c": 1.2}, "electron_density_of_states_mass_mₑ": 4.3, "effective_density_of_conduction_states_at_300_K_per_cm3": 2.2e+20, "distance_to_the_next_conduction_band_of_its_spin_eV": 0.01, "hole_mass_mₑ": 3.4, "hole_masses_by_direction_mₑ": {"in the ab plane": 2.6, "along c": 7.6}, "hole_density_of_states_mass_mₑ": 4.8, "effective_density_of_valence_states_at_300_K_per_cm3": 2.6e+20, "distance_to_the_next_valence_band_of_its_spin_eV": 0.26}, "ground_state": {"method": "r²SCAN+U", "program": "dft", "energy_above_hull_meV_per_atom": 21, "magnetic_order": "antiferromagnetic"}, "notes_on_the_results": {"notes": ["The magnetic cell is twice as large as the crystal's primitive cell. That folds the bands, so the next band can be the same one, brought from another wavevector."], "on_the_method": {"known_error": "We have no test on magnets or on bands as narrow as its holes', whose masses depend strongly on the functional and the U, and whose real carriers often hop as small polarons."}}, "run_times": {"this_property": ["r²SCAN+U single point with band energies, 6 runs (28 atoms, 96 k-points, spin-polarised): from 14 s (bands at 1 k-point) to 96 s (bands at 320 k-points) on 16 vCPUs (AMD EPYC), summing to 5.6 min.", "BoltzTraP2, band interpolation and Boltzmann transport (28 atoms, 18 bands, 440 irreducible k-points): 7 s on 4 vCPUs (Intel Xeon).", "Together these used 90 vCPU-minutes."]}}